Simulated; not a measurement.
{"formula": "CrF3", "space_group": "R-3c", "property": "relaxed structure and ground state", "method": {"name": "vdW-DF2", "program": "VASP 6.6.1", "in_general": "The crystal is relaxed with density functional theory in VASP, a plane-wave PAW code, using vdW-DF2, a nonlocal van der Waals functional, with spin. DFT starts from a learned potential's guess (PET-MAD or PET-OMat) where that lies near the starting structure, and from the starting structure too where the guess goes far. A few collinear magnetic orders are tried wherever a moment survives, and the relaxation keeps the starting symmetry unless such an order lowers it. All this is at 0 K, for perfectly ordered crystals, without zero-point energy, spin–orbit coupling or a Hubbard U. VASP gives the energies, forces and stresses, and our own optimiser moves the atoms and the cell, with the stress corrected for the finite cutoff.", "caveats": ["This functional's exchange is a GGA's, which makes a magnetic insulator's gap far too narrow, or closes it. In our test rev-vdW-DF2 gave NiCl₂ 1.0 eV, where HSE06 gave 4.2."]}, "notes": ["This functional's exchange is a GGA's, which makes a magnetic insulator's gap far too narrow, or closes it. In our test rev-vdW-DF2 gave NiCl₂ 1.0 eV, where HSE06 gave 4.2."], "structure": {"cell": {"a": 5.055, "c": 13.522}, "sites": [["Cr", "6b", 0, 0, 0], ["F", "18e", 0.3742, 0, 0.25]], "relaxed_in": "vdW-DF2", "starting_structure": "a measured one from the Crystallography Open Database", "before_relaxation": {"space_group": "R-3c", "cell": {"a": 4.986, "c": 13.214}, "sites": [["Cr", "6b", 0, 0, 0], ["F", "18e", 0.3847, 0, 0.25]]}}, "values": {"volume_Å3_per_atom": 12.47, "density_g_per_cm3": 3.63, "formation_energy_eV_per_atom": -2.984, "band_gap_eV": 1.94, "least_direct_gap_eV": 1.96, "magnetic_order": "antiferromagnetic", "net_spin_moment_μB_per_formula_unit": 0.0, "largest_atomic_spin_moment_μB": 2.35}, "measured": ["Measured at an unlisted temperature: a = 4.986 Å and c = 13.214 Å (Acta Crystallographica B, 2004; COD 2102652). The relaxed volume is 5.2% larger. In the measured cell, the relaxed fractional coordinates put every atom within 0.06 Å of its measured place."], "notes_on_the_results": {"notes": ["Relaxed CrF₃: space group R-3c, 8 atoms in the primitive cell, 12.47 Å³ per atom, 3.63 g/cm³", "Neighbours: Cr has 6 F at 1.95 Å [CrF₆ octahedron]. F has 2 Cr at 1.95 Å (142° apart). The shortest Cr–Cr distance is 3.69 Å.", "Formation energy: −2.984 eV per atom, from antiferromagnetic bcc Cr (space group Im-3m) and F₂ molecules.", "Magnetism: antiferromagnetic, with no net moment. Spins are opposed in all of the Cr–Cr pairs at 3.69 Å and in none at 5.05 Å. The spins form alternating (001) layers, 2.3 Å apart. The pairs that F bridges at over 140° are Cr–F–Cr at 3.69 Å (142°), all opposed. The moments within atomic spheres, whose radii are about 0.4 of each atom's shortest bond and so grow with it, are Cr ±2.35 μB.", "This is the lowest state found from seven collinear starts. On the structure relaxed from parallel spins, rougher runs with fewer k-points give the states these energies in meV per Cr, by the share of Cr–Cr pairs that are opposed: this order (all at 3.68 Å and none at 5.02 Å), −14.6; 2/3 at 3.68 Å and 2/3 at 5.02 Å, −11.0; half at 3.68 Å and 2/3 at 5.02 Å, −7.1; half at 3.68 Å and none at 5.02 Å, −6.7; parallel, 0. With each relaxed and with the full k-points, this state lies 16.3 meV per Cr below parallel spins. In the rougher runs, another order has nearly this one's energy, and a gap in vdW-DF2 that is about 0.3 eV narrower. The list leaves out further states, from −6.1 up.", "Band gap (vdW-DF2): 1.94 eV, indirect, from a point near k = (0.17, 0.28, 1.17) to Γ. The least direct gap is 1.96 eV, at the zone-boundary point k = (0, 0.5, 1). Here k is in the reciprocal axes of the conventional cell."]}, "run_times": {"this_calculation": ["The learned potential PET-OMat, first guess at the structure, which DFT may not use (8 atoms): 12 s on 4 vCPUs (Intel Xeon).", "VASP, vdW-DF2 single point, 6 runs (8 atoms): from 32 s (50 k-points, spin-polarised, light settings) to 1.8 min (6×6×6 k-mesh, spin-polarised) on 16 vCPUs, summing to 5.3 min.", "VASP, vdW-DF2 single point, 4 runs (16 atoms, 32 k-points, spin-polarised, light settings): 54 to 77 s each on 32 vCPUs, summing to 4.4 min.", "The learned potential PET-OMat, finite-difference Hessian to precondition DFT's relaxation, 2 runs (8 atoms): 11 to 13 s each on 4 vCPUs (AMD EPYC).", "VASP, vdW-DF2 relaxation, 2 runs (8 atoms, spin-polarised): 99 s (4×4×4 k-mesh, 3 steps) and 6.0 min (50 k-points, 4 steps) on 16 vCPUs (Intel Xeon).", "VASP, vdW-DF2 single point with band energies (8 atoms, 6×6×6 k-mesh, bands at 155 k-points, spin-polarised): 3.5 min on 16 vCPUs (Intel Xeon).", "Together these used 6.8 vCPU-hours."]}}